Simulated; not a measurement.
{"formula": "Mn3Zn5", "space_group": "Cmmm", "property": "Bader charges", "method": {"name": "r²SCAN, with Bader's analysis of the density", "program": "our DFT code", "known_error": "In our tests on over 100 crystals, our DFT code's and VASP's mean charges of an element differed by 0.01 e in the median, and by about 0.3 e at most, in perchlorates, where our DFT code's match a calculation with all the electrons."}, "notes": ["Sites are numbered by element in the order of the structure's list, and are given only where an element's atoms differ by 0.05 e or more.", "A Bader charge is not an oxidation state: in a salt it's usually smaller, and in an alloy it also counts how the atoms share the space.", "Our own script averages the atoms' charges, and gives any maximum of the density on a bond between two like atoms of a non-metal or metalloid to those atoms.", "Electrons between the atoms, as in an electride, count as an atom's unless the density has a maximum there.", "The remaining notes are on the crystal's structure and ground state.", "r²SCAN can give a metal moments that are too large, or that the real one lacks, and can choose the wrong order.", "r²SCAN's large moments on Mn made several metals' volumes over 5% too large in our tests."], "caution": "The crystal's structure or ground state is in some doubt; see the notes after the results.", "structure": {"cell": {"a": 7.604, "b": 7.902, "c": 3.749}, "sites": [["Mn", "2a", 0, 0, 0], ["Mn", "4j", 0, 0.2543, 0.5], ["Zn", "2b", 0.5, 0, 0], ["Zn", "4e", 0.25, 0.25, 0], ["Zn", "4h", 0.246, 0, 0.5]], "relaxed_in": "r²SCAN", "starting_structure": "a calculated one from the Alexandria database"}, "values": {"mean_charges_e": {"Mn": 0.37, "Zn": -0.22}, "charges_of_unlike_sites_e": {"Mn1": 0.33, "Mn2": 0.4, "Zn1": -0.14, "Zn2": -0.25, "Zn3": -0.24}, "mean_basin_volumes_Å3": {"Mn": 13.2, "Zn": 14.6}}, "ground_state": {"method": "r²SCAN", "program": "our DFT code", "energy_above_hull_meV_per_atom": 22, "magnetic_order": "ferrimagnetic", "kind_of_order_is_decided_in_this_method": false}, "notes_on_the_results": {"notes": ["The remaining notes are on the crystal's structure and ground state.", "The magnetic order is undecided, since the lowest states are too close to rank with confidence.", "A non-collinear magnetic order, of which none was calculated, is likely to be lower.", "In its magnetic order, a distortion shifts atoms by up to 0.05 Å, which is averaged out in the structure that is given."]}, "run_times": {"this_property": ["Our DFT code, r²SCAN single point with Bader charges (8 atoms, 800 k-points, spin-polarised): 56 s on 16 vCPUs (AMD EPYC)."]}}